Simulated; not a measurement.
{"formula": "V4O7F5", "space_group": "P1", "property": "band gap", "method": {"name": "HSE06, without phonons or spin–orbit coupling", "program": "dft", "known_error": "In our tests on seven magnetic oxides of Ti or V, HSE06's gap was 0.9 to 2.2 eV wider than the measured one."}, "notes": ["Whether the gap is direct is judged in the zone of the magnetic cell, which is twice as large as the crystal's primitive cell and folds its bands.", "HSE06 can hold up moments and open a false gap in a compound that is really a metal, as many with one d electron or a mixed valence are.", "The remaining notes are on the crystal's structure and ground state.", "r²SCAN+U can choose the wrong magnetic order, or give one to a crystal that really has none.", "A U can give moments to a compound with one d electron that really has none, as it does the metal SrVO₃, and VO₂, whose ions really pair."], "caution": "The crystal's structure or ground state is in some doubt; see the notes after the results.", "values": {"band_gap_eV": 2.17, "gap_type": "indirect, but nearly direct", "least_direct_gap_eV": 2.18, "sizes_of_the_largest_moments_within_atomic_spheres_μB": {"V": 0.71}}, "structure": {"cell": {"a": 5.186, "b": 5.2, "c": 8.892, "alpha": 105.43, "beta": 90.92, "gamma": 119.62}, "sites": [["V", "1a", 0, 0, 0], ["V", "1a", 0.1694, 0.4792, 0.7597], ["V", "1a", 0.4871, 0.9895, 0.4956], ["V", "1a", 0.7583, 0.4908, 0.2599], ["O", "1a", 0.1111, 0.7479, 0.9415], ["O", "1a", 0.1046, 0.7447, 0.3668], ["O", "1a", 0.1527, 0.232, 0.8924], ["O", "1a", 0.6039, 0.7534, 0.4329], ["O", "1a", 0.6355, 0.2365, 0.3873], ["O", "1a", 0.8116, 0.2662, 0.6783], ["O", "1a", 0.8042, 0.2651, 0.1125], ["F", "1a", 0.2792, 0.7938, 0.6567], ["F", "1a", 0.2887, 0.2522, 0.1841], ["F", "1a", 0.3189, 0.2859, 0.609], ["F", "1a", 0.6209, 0.7589, 0.8707], ["F", "1a", 0.7494, 0.7547, 0.1523]], "relaxed_in": "r²SCAN+U (U = 1 eV on V)", "starting_structure": "a calculated one from the Materials Project"}, "ground_state": {"method": "r²SCAN+U", "program": "dft", "energy_above_hull_meV_per_atom": 11, "band_gap_eV": 0.8, "magnetic_order": "antiferromagnetic"}, "notes_on_the_results": {"notes": ["The remaining notes are on the crystal's structure and ground state.", "Started from a learned potential's guess instead, DFT relaxes the crystal into another form, with space group P1 and 12.17 Å³ per atom, which is 5 meV per atom lower."]}, "run_times": {"this_property": ["HSE06 single point with band energies (32 atoms, 16 k-points, bands at 3 k-points, spin-polarised): 2.3 min on 16 vCPUs (AMD EPYC)."]}}